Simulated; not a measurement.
{"formula": "ScMgPd2", "space_group": "P4/mmm", "property": "relaxed structure and formation energy", "method": {"name": "r²SCAN", "program": "dft", "known_error": "On alloys and other crystals with few anions or none in our tests, it missed measured formation enthalpies by 0.05 eV per atom and volumes by 1.5% on average. Its competing phases and elements may have used one too. Put on one zero, their energies agreed within 0.13 meV per atom in nine of ten, but about one magnetic run in fifty ended in another state."}, "notes": ["A learned potential took the relaxation's first steps, and DFT finished it. No distortion of lower symmetry was looked for, except any that an order of spins or orbitals brings, so the crystal may be unstable against one.", "The hull is built from a list of measured and predicted phases of these elements, in the same method. Most of those were relaxed by a learned potential and then loosely by DFT, which in a few left the potential's cell as it was.", "In our tests the cohesive energies of 22 transition metals missed by 0.4 eV per atom on average, and a compound carries its elements' errors in proportion.", "The states at the Fermi level are averaged over about 0.1 eV.", "The formation energy is relative to hcp Sc (ferromagnetic in r²SCAN, unlike the real metal; the moments lower that metal by about 40 meV per Sc atom), hcp Mg and fcc Pd (ferromagnetic in r²SCAN, unlike the real metal; the moments lower that metal by about 10 meV per Pd atom)."], "values": {"formation_energy_eV_per_atom": -0.832, "energy_above_hull_meV_per_atom": 0, "cohesive_energy_eV_per_atom": 4.32, "band_gap_eV": 0.0, "states_at_fermi_level_per_eV_per_atom": 0.43, "unenhanced_sommerfeld_coefficient_mJ_per_K2_per_mol_of_atoms": 1.01, "density_g_per_cm3": 6.94, "volume_Å3_per_atom": 16.87, "magnetic_order": "none", "dimensions_of_bonding": 3, "is_polar": false, "nearest_neighbours_Å": {"Mg–Pd": 2.79, "Sc–Pd": 2.81}, "neighbours": {"Sc": "8 Pd at 2.81 Å, 2 Mg at 3.17 Å and 4 Sc at 3.26 Å", "Mg": "8 Pd at 2.79 Å, 2 Sc at 3.17 Å and 4 Mg at 3.26 Å", "Pd": "4 Mg at 2.79 Å, 4 Sc at 2.81 Å and 6 Pd (1 at 3.13, 1 at 3.21 and 4 at 3.26 Å)"}, "lowest_mixture_of_other_formulas": [{"formula": "Sc2MgPd3", "space_group": "P4/mmm", "share_of_atoms": 0.5, "formation_energy_eV_per_atom": -0.857, "structure_is_from": "Alexandria"}, {"formula": "ScMg2Pd3", "space_group": "Cmmm", "share_of_atoms": 0.5, "formation_energy_eV_per_atom": -0.795, "structure_is_from": "Alexandria"}], "energy_above_that_mixture_meV_per_atom": -6}, "structure": {"cell": {"a": 3.263, "c": 6.339}, "sites": [["Sc", "1a", 0, 0, 0], ["Mg", "1b", 0, 0, 0.5], ["Pd", "2h", 0.5, 0.5, 0.2529]], "relaxed_in": "r²SCAN", "before_relaxation": {"source": "a calculated one from the Alexandria database", "space_group": "P4/mmm", "cell": {"a": 3.257, "c": 6.475}, "sites": [["Sc", "1a", 0, 0, 0], ["Mg", "1b", 0, 0, 0.5], ["Pd", "2h", 0.5, 0.5, 0.2522]]}}, "notes_on_the_results": {"notes": ["Another structure of this formula, one from the Materials Project in space group Fm-3m, lies 1 meV per atom above the crystal, which counts as a tie, and has nearly the same volume.", "No lower state came from starting with parallel or opposed spins."]}, "run_times": {"relaxation_and_ground_state": ["The learned potential PET-MAD, first guess at the structure, which DFT may not use (4 atoms): 8 s on 4 vCPUs (Intel Xeon).", "r²SCAN single point, 10 runs: from 5 s (4 atoms, 486 k-points, light settings) to 13 s (8 atoms, 256 k-points, spin-polarised, light settings) on 4 vCPUs (AMD EPYC), summing to 84 s.", "r²SCAN relaxation (4 atoms, 512 k-points, 6 steps): 11 s on 4 vCPUs (AMD EPYC).", "r²SCAN relaxation (4 atoms, 3,150 k-points, 5 steps): 12 s on 16 vCPUs (AMD EPYC).", "r²SCAN single point with band energies (4 atoms, 648 k-points, bands at 277 k-points): 8 s on 4 vCPUs (AMD EPYC).", "Together these used 11 vCPU-minutes."]}}